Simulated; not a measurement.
{"formula": "Ti3NbPt12", "space_group": "P4/mmm", "property": "relaxed structure and formation energy", "method": {"name": "r²SCAN", "program": "our DFT code", "known_error": "On alloys and other crystals with few anions or none in our tests, it missed measured formation enthalpies by 0.05 eV per atom and volumes by 1.5% on average. Its competing phases and elements may have used any of our builds. Put on one zero, their energies agreed within 0.13 meV per atom in nine of ten, but about one magnetic run in fifty ended in another state."}, "notes": ["A learned potential took the relaxation's first steps, and DFT finished it. No distortion of lower symmetry was looked for, except any that an order of spins or orbitals brings, so the crystal may be unstable against one.", "The values with spin–orbit coupling rest on a further run, with no atom moved. All the others leave it out. In our tests on six compounds, our DFT code and VASP differed by 0.01 eV per atom on average in the coupling's effect on the formation energy.", "The hull is built from a list of measured and predicted phases of these elements, in the same method. Most of those were relaxed by a learned potential and then loosely by DFT, which in a few left the potential's cell as it was.", "In our tests the cohesive energies of 22 transition metals missed by 0.4 eV per atom on average, and a compound carries its elements' errors in proportion.", "The states at the Fermi level are averaged over about 0.1 eV.", "A label such as Ti1 counts that element's sites, in the structure's order.", "The formation energy is relative to ω-Ti (lower in r²SCAN than its usual form), bcc Nb and fcc Pt.", "Our list of phases has no other structure of this formula, so none was compared."], "values": {"formation_energy_eV_per_atom": -0.83, "energy_above_hull_meV_per_atom": 41, "cohesive_energy_eV_per_atom": 6.37, "band_gap_eV": 0.0, "states_at_fermi_level_per_eV_per_atom": 0.54, "unenhanced_sommerfeld_coefficient_mJ_per_K2_per_mol_of_atoms": 1.27, "density_g_per_cm3": 17.56, "volume_Å3_per_atom": 15.23, "magnetic_order": "none", "formation_energy_with_spin_orbit_eV_per_atom": -0.811, "band_gap_with_spin_orbit_eV": 0.0, "states_at_fermi_level_with_spin_orbit_per_eV_per_atom": 0.54, "dimensions_of_bonding": 3, "is_polar": false, "nearest_neighbours_Å": {"Ti–Pt": 2.75, "Nb–Pt": 2.78, "Pt–Pt": 2.78}, "neighbours": {"Ti1 and Ti2": "12 Pt at 2.75 to 2.81 Å [cuboctahedron]", "Nb": "12 Pt (4 at 2.78 and 8 at 2.80 Å) [cuboctahedron]", "Pt1, Pt3 and Pt4": "8 Pt at 2.78 Å and 4 Ti at 2.75 to 2.78 Å [cuboctahedron]", "Pt2": "4 Nb at 2.78 Å and 8 Pt at 2.80 Å [cuboctahedron]", "Pt5": "8 Pt (6 at 2.78 and 2 at 2.80 Å), 2 Nb at 2.80 Å and 2 Ti at 2.81 Å [cuboctahedron]"}, "shortest_distances_of_other_pairs_Å": {"Ti–Ti": 3.88, "Nb–Nb": 3.93, "Ti–Nb": 4.0}, "lowest_mixture_of_other_formulas": [{"formula": "TiPt3", "space_group": "P-3m1", "share_of_atoms": 0.75, "formation_energy_eV_per_atom": -0.921, "structure_is_from": "the Materials Project"}, {"formula": "NbPt3", "space_group": "P2_1/m", "share_of_atoms": 0.25, "formation_energy_eV_per_atom": -0.724, "structure_is_from": "the Materials Project"}], "energy_above_that_mixture_meV_per_atom": 41}, "structure": {"cell": {"a": 3.933, "c": 15.754}, "sites": [["Ti", "1a", 0, 0, 0], ["Ti", "2g", 0, 0, 0.2462], ["Nb", "1b", 0, 0, 0.5], ["Pt", "1c", 0.5, 0.5, 0], ["Pt", "1d", 0.5, 0.5, 0.5], ["Pt", "2h", 0.5, 0.5, 0.2491], ["Pt", "4i", 0, 0.5, 0.1244], ["Pt", "4i", 0, 0.5, 0.3736]], "relaxed_in": "r²SCAN", "before_relaxation": {"source": "a calculated one from the Alexandria database", "space_group": "P4/mmm", "cell": {"a": 3.967, "c": 15.83}, "sites": [["Ti", "1a", 0, 0, 0], ["Ti", "2g", 0, 0, 0.2464], ["Nb", "1b", 0, 0, 0.5], ["Pt", "1c", 0.5, 0.5, 0], ["Pt", "1d", 0.5, 0.5, 0.5], ["Pt", "2h", 0.5, 0.5, 0.2489], ["Pt", "4i", 0, 0.5, 0.1244], ["Pt", "4i", 0, 0.5, 0.3735]]}}, "notes_on_the_results": {"notes": ["No lower state came from starting with parallel or opposed spins."]}, "run_times": {"relaxation_and_ground_state": ["The learned potential PET-MAD, first guess at the structure, which DFT may not use (16 atoms): 12 s on 4 vCPUs (AMD EPYC).", "Our DFT code, r²SCAN single point, 5 runs (16 atoms): from 23 s (200 k-points, light settings) to 77 s (32 k-points, spin-polarised) on 4 vCPUs (Intel Xeon), summing to 3.0 min.", "Our DFT code, r²SCAN single point, 7 runs: from 13 s (16 atoms, 243 k-points, spin-polarised, light settings) to 59 s (32 atoms, 98 k-points, spin-polarised, light settings) on 16 vCPUs, summing to 3.6 min.", "Our DFT code, r²SCAN relaxation (16 atoms, 196 k-points, 5 steps): 26 s on 16 vCPUs (Intel Xeon).", "Our DFT code, r²SCAN single point with band energies (16 atoms, 196 k-points, bands at 111 k-points): 29 s on 16 vCPUs (Intel Xeon).", "Our DFT code, r²SCAN single point with density of states (16 atoms, 98 k-points, 784-point k-mesh for the density of states): 18 s on 16 vCPUs (Intel Xeon).", "Our DFT code, r²SCAN+SOC single point with density of states (16 atoms, 98 k-points, 784-point k-mesh for the density of states): 86 s on 16 vCPUs (Intel Xeon).", "Together these used 1.9 vCPU-hours."]}}